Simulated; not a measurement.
{"step": "CH3N(CH)CH* → CH3NCH* + CH*", "face": "Ni(111)", "about": "Part of a network of reactions for the thermal atomic layer deposition of Ni on itself. The slab was cut from the crystal at rev-vdW-DF2's lattice (a = 3.497 Å), and is 6.1 Å thick, with its lowest 50% of atoms held. It's a magnet in rev-vdW-DF2, with up to 0.7 μB on an atom, and the learned potentials that proposed its structures take no spin. In rev-vdW-DF2's tests of this slab with Cl, CO and an adatom, a finer k-mesh than the energies' moved an energy of adsorption by up to 0.01 eV (0.8%), a wider cell (where the site was the same) by 0.007 eV (0.4%), and more held layers by 0.01 eV (0.6%), where the percentages are of those energies' mean size. r²SCAN+rVV10 makes the clean slab a stronger magnet than rev-vdW-DF2 does (0.81 μB an atom against 0.65), and can stand apart on it: counted from CH₄ and H₂, it puts a C atom 0.48 eV higher, against at most 0.13 on the pure metals without spin.", "method": "Plane-wave PAW DFT in our DFT code. rev-vdW-DF2 made the structures and vibrations, from starts that learned potentials proposed, and r²SCAN+rVV10, optB88-vdW and RPBE are single points on those structures. optB88-vdW is close kin to rev-vdW-DF2, so their agreement shows little, and RPBE has no dispersion, so it binds large fragments too weakly. A star marks what is adsorbed. Each fragment is alone in its cell on a clean face, where a film that grows is crowded and rough. Energies are electronic, with no zero-point energy unless they say so. The slab is Ni64, with its lowest 32 atoms held, in a cell of 0.85 nm² by 22.5 Å, with a dipole correction. Its k-mesh is 2×2 shifted for structures and 3×3 shifted for energies, which are extrapolated from a Gaussian smearing of 0.2 eV. Each energy had a search for lower electronic states. rev-vdW-DF2's also tested for a magnet, and the other methods have spin only where it found one. Wavenumbers are with the slab held still, so by the reduced mass the stretch of a bond to one of its atoms is too low, by up to about half where that atom is much the lighter. Reactants and products are each at their lowest found, and apart, from runs that aren't among those timed here. Atoms count as bonded within 1.22 times the sum of their covalent radii plus 0.1 Å, and hollows of different stacking aren't told apart.", "search": "The learned potential PET-MAD began 18 scans and 40 guesses with the bonds half made, and refined the lowest, which it also tried at 24 other places. Another learned potential climbed from 32 copies of the lowest tops. DFT tried 2 of the lowest paths, and a lower one may exist. Moves between sites and conformers are taken to be faster than the step. One calculator jumped between all these structures, which is the likely cause of any warning on its trajectory's energy.", "known_errors": ["Against 15 barriers of small molecules on Ru, Rh, Ir and NiAl, derived from measurements (three are those of functionals that match molecular beams, one of them RPBE), the mean absolute error was 0.41 eV (46% of the mean size) in rev-vdW-DF2, 0.50 (55%) in r²SCAN+rVV10, 0.35 (39%) in optB88-vdW and 0.16 (18%) in RPBE. On average rev-vdW-DF2 put the 7 from the gas 0.56 eV (77%) too low, the 5 splittings on the surface 0.29 eV (31%) too low and the 3 recombinations 0.28 eV (22%) too high. In rev-vdW-DF2, 29 differences between them of over 0.2 eV (0.87 on average) were 58% off, and 86% had the right sign. So rev-vdW-DF2 missed our pass mark (0.2 eV and 25%, with differences under 50% off and 85% right in sign). RPBE met it. Trends between faces are barely tested. No measured case had a halogen, a precursor or a large ligand, or was on Mo or a silicide.", "A random 162 steps were searched again on PET-MAD alone, about three times as hard and from another seed. In rev-vdW-DF2 its top was over 0.1 eV lower (about 14% of a typical barrier) in 24, and that much higher in 11. Only 10 of the lower ones were converged saddles that lead to the products, and those were at most 0.5 eV lower.", "As a test of the program alone, VASP made r²SCAN+rVV10 single points on the same structures for 1099 steps of smaller fragments without spin. Its barriers differed from our DFT code's by a mean 0.004 eV (0.6% of their mean size), and by at most 0.03."], "outcome": "The top is a saddle that was converged on DFT's forces, with a negative curvature along its mode. DFT relaxations from its two sides gave the structures before and after it. Those could stop at 0.05 eV/Å, so either may be a shelf and no true minimum.", "top_above_the_reactants_eV": {"rev-vdW-DF2": 0.61, "r²SCAN+rVV10": 0.71, "optB88-vdW": 0.6, "RPBE": 0.68, "range": "0.11 eV, 17% of their mean size (0.11 eV without RPBE)"}, "reaction_energy_eV": {"rev-vdW-DF2": -0.52, "r²SCAN+rVV10": -0.53, "optB88-vdW": -0.55, "RPBE": -0.49, "range": "0.06 eV, 11% of their mean size (0.03 eV without RPBE)", "signs": "agree"}, "rates": {"about": "By transition-state theory, at kT/h over the highest in free energy of the top and the two sides, with no tunnelling, diffusion or count of equivalent paths. Where two fragments meet, a constant is per site, and is to be multiplied by both coverages. The adsorbate's atoms vibrate harmonically on a rigid slab, with imaginary modes and those under 50 cm⁻¹ raised to that, which understates the entropy of what is loosely bound.", "°C": [200, 300, 400], "forward": {"rev-vdW-DF2_zero_point_change_to_the_top_eV": -0.06, "rev-vdW-DF2_prefactor_over_the_top_at_300_°C_per_s": "2.5e+12", "log10_rate_constant_per_s": {"rev-vdW-DF2": [6.4, 7.5, 8.3], "r²SCAN+rVV10": [5.4, 6.6, 7.5], "optB88-vdW": [6.6, 7.6, 8.4], "RPBE": [5.7, 6.9, 7.8], "range": [1.2, 1.0, 0.9], "range_without_RPBE": [1.2, 1.0, 0.9]}}, "backward": {"rev-vdW-DF2_zero_point_change_to_the_top_eV": -0.02, "rev-vdW-DF2_prefactor_over_the_top_at_300_°C_per_s": "5.1e+12", "log10_rate_constant_per_s": {"rev-vdW-DF2": [0.8, 2.9, 4.4], "r²SCAN+rVV10": [-0.3, 2.0, 3.6], "optB88-vdW": [0.7, 2.8, 4.3], "RPBE": [0.4, 2.6, 4.1], "range": [1.1, 0.9, 0.8], "range_without_RPBE": [1.1, 0.9, 0.8]}}}, "in_rev-vdW-DF2": {"apart": {"CH3N(CH)CH*": "C to 3 Ni (×2); N to 1 Ni", "CH*": "C to 3 Ni", "CH3NCH*": "C to 2 Ni; N to 2 Ni"}, "along_the_path": {"before": {"eV_against_the_top_on_the_structures_mesh": -0.61, "parting_C1–N3_Å": 1.4, "bonded": "C to 3 Ni (×2); N to 1 Ni"}, "top": {"eV_against_the_top_on_the_structures_mesh": 0.0, "parting_C1–N3_Å": 1.86, "bonded": "C to 3 Ni; N to 1 Ni; C to 2 Ni"}, "after": {"eV_against_the_top_on_the_structures_mesh": -1.02, "parting_C1–N3_Å": 2.9, "bonded": "C to 3 Ni (×2); N to 2 Ni"}}, "at_the_top": {"bonds_to_the_slab_Å": {"C1–Ni(s)": [1.83, 1.92, 1.93], "N3–Ni(s)": [1.93], "C4–Ni(s)": [1.9, 2.0]}, "own_bonds_Å": {"C1–H2": 1.1, "C1–N3": 1.86, "N3–C4": 1.36, "C4–H5": 1.11, "N3–C6": 1.46, "C6–H7": 1.1, "C6–H8": 1.1, "C6–H9": 1.1}, "bader_charge_e": -0.57, "bader_charges_e": {"C1": -0.33, "H2": 0.08, "N3": -0.99, "C4": 0.19, "H5": 0.05, "C6": 0.33, "H7": 0.04, "H8": 0.04, "H9": 0.02}, "work_function_eV": {"clean": 5.33, "with_it": 4.25}, "d_band_centre_of_the_bonded_atoms_when_clean_eV": -1.46, "moment_of_the_cell_μB": {"clean": 41.45, "with_it": 38.89}, "largest_move_of_a_slab_atom_Å": 0.16, "wavenumbers_cm-1": "440i 113 139 160 260 269 349 375 426 549 592 611 659 898 992 1077 1081 1198 1258 1389 1420 1435 2906 2921 2983 2984 3026", "structure_Å": "C1 0.00 0.00 1.28; H2 -0.16 0.39 2.30; N3 0.40 -1.70 1.93; C4 1.55 -2.31 1.57; H5 2.05 -2.87 2.39; C6 -0.36 -2.08 3.11; H7 -0.69 -3.13 3.03; H8 -1.25 -1.45 3.20; H9 0.27 -1.97 4.01; Ni(s) -0.22 -1.52 0.11; Ni(s) -1.35 0.66 0.08; Ni(s) 1.16 0.67 0.04; Ni(s) 1.16 -3.60 0.09; Ni(s) 2.43 -1.51 0.09"}}, "run_times": ["a search for a fragment's poses with the learned potential PET-MAD (73 atoms): 351 s on 16 vCPUs (AMD EPYC).", "a search for a step's saddles with the learned potential PET-MAD (73 atoms): 583 s on 16 vCPUs (AMD EPYC).", "rev-vdW-DF2 search for a saddle and its ends in our DFT code, with the learned potential PET-MAD choosing the steps (73 atoms): 786 s on 16 vCPUs (AMD EPYC).", "rev-vdW-DF2 relaxation of a slab in our DFT code (64 atoms): 78 s on 16 vCPUs (AMD EPYC).", "rev-vdW-DF2 single point on a slab in our DFT code, with a search for lower electronic states, 3 runs (64 to 73 atoms): 145 to 244 s each on 16 vCPUs (AMD EPYC, Intel Xeon).", "r²SCAN+rVV10 single point on a slab in our DFT code, with a search for lower electronic states, 2 runs (64 to 73 atoms): 550 to 679 s each on 16 vCPUs (AMD EPYC, Intel Xeon).", "optB88-vdW single point on a slab in our DFT code, with a search for lower electronic states, 2 runs (64 to 73 atoms): 158 to 489 s each on 16 vCPUs (AMD EPYC, Intel Xeon).", "RPBE single point on a slab in our DFT code, with a search for lower electronic states, 2 runs (64 to 73 atoms): 120 to 316 s each on 16 vCPUs (AMD EPYC, Intel Xeon).", "searches for saddles and their ends with a learned potential, and not DFT (73 atoms): 21 s on one shared H100.", "rev-vdW-DF2 force constants of an adsorbate by finite differences in our DFT code, 2 runs (73 atoms): 1,084 to 1,174 s each on 16 vCPUs (Intel Xeon)."]}